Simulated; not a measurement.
{"formula": "ScHf4Co5", "space_group": "P4/mmm", "property": "electric field gradients and quadrupole couplings", "method": {"name": "r²SCAN", "program": "dft", "known_error": "In our tests on 74 crystals, none a known magnet or with a U, 83 quadrupole couplings lay typically 10% from the measured ones, but small ones can be far off, and in four salts with nearly degenerate d orbitals Fe's Mössbauer splittings were mostly 1.6 to 3 times too large."}, "notes": ["The gradients are for atoms at rest. Vzz is the tensor's principal value of largest size. A coupling is the size of eQVzz/h, for the isotope's tabulated quadrupole moment Q (Stone, IAEA, INDC(NDS)-0833, 2021). A site's number counts its element's sites in the structure's order.", "Spin–orbit coupling is left out, which can move the gradients at and beside Hf. In our tests it moved some heavy elements' by next to nothing, and Bi's in Bi₂Se₃ by over half.", "The gradients are those of the magnetic state, whose order, uneven filling of the orbitals or slight distortion can give a site a gradient or an asymmetry that the structure's symmetry forbids. Where it makes a site's atoms differ, the largest is given. An NQR line leaves out the hyperfine field of that order, which would split it.", "The remaining notes are on the crystal's structure and ground state.", "r²SCAN puts the magnetic metals Cr, Fe and Co too low in energy beside many of their compounds, so one that has been made can seem unstable, most of all where that element is among its competing phases.", "r²SCAN can give a metal moments that are too large, or that the real one lacks, and can choose the wrong order."], "caution": "Some of these results are doubtful; see the notes after them.", "values": {"sites": {"Sc": {"Vzz_1e21_V_per_m2": -0.72, "asymmetry": 0.0, "Vzz_axis": "along c", "isotope": "45Sc", "quadrupole_coupling_size_MHz": 3.85, "highest_NQR_line_MHz": 0.825}, "Hf1": {"Vzz_1e21_V_per_m2": 1.4, "asymmetry": 0.0, "isotope": "177Hf", "quadrupole_coupling_size_MHz": 114, "highest_NQR_line_MHz": 24.5}, "Hf2": {"Vzz_1e21_V_per_m2": null}, "Co1": {"Vzz_1e21_V_per_m2": -0.1, "asymmetry": 0.0, "isotope": "59Co", "quadrupole_coupling_size_MHz": 1.05, "highest_NQR_line_MHz": 0.224}, "Co2": {"Vzz_1e21_V_per_m2": 0.28, "asymmetry": 0.0, "isotope": "59Co", "quadrupole_coupling_size_MHz": 2.84, "highest_NQR_line_MHz": 0.609}, "Co3": {"Vzz_1e21_V_per_m2": -0.35, "asymmetry": 0.0, "isotope": "59Co", "quadrupole_coupling_size_MHz": 3.59, "highest_NQR_line_MHz": 0.769}}}, "structure": {"cell": {"a": 3.167, "c": 15.832}, "sites": [["Sc", "1a", 0, 0, 0], ["Hf", "2g", 0, 0, 0.1988], ["Hf", "2g", 0, 0, 0.3997], ["Co", "1d", 0.5, 0.5, 0.5], ["Co", "2h", 0.5, 0.5, 0.105], ["Co", "2h", 0.5, 0.5, 0.3011]], "relaxed_in": "r²SCAN", "starting_structure": "a calculated one from the Alexandria database"}, "ground_state": {"method": "r²SCAN", "program": "dft", "energy_above_hull_meV_per_atom": 3, "magnetic_order": "ferromagnetic"}, "notes_on_the_results": {"notes": ["In 10²¹ V/m², Vzz comes out as +0.49 (asymmetry 0.00) at Hf2. That isn't given as a value, since it changes much with the k-points.", "At Hf1, Co1, Co2 and Co3, a coarser mesh of k-points may change the gradient by up to a quarter, or by 0.04 × 10²¹ V/m² where it is small."]}, "run_times": {"this_property": ["r²SCAN single point with electric field gradients, 2 runs (10 atoms, spin-polarised): 49 s (1,176 k-points) and 86 s (2,592 k-points) on 16 vCPUs (AMD EPYC)."]}}